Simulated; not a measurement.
{"formula": "MgB7", "space_group": "Imma", "property": "vacancy", "of": {"defect": "Mg vacancy", "site": ["Mg", "4e", 0, 0.25, 0.6348], "charge": 0}, "method": {"name": "r²SCAN supercell, relaxed in a fixed cell", "program": "dft", "known_error": "In 25 pure metals the vacancy's energy was 0.3 eV from the measured one on average and up to 1.1 eV off, and five vacancies other than O's in compounds with a gap were 0.2 to 1.1 eV too low; no alloy or metallic compound was checked, and of magnetic compounds only two oxides, whose O vacancies were 0.3 and 0.9 eV too high."}, "notes": ["It is in a supercell of 128 atoms that repeats every 10.1 Å.", "In the compound the chemical potential of Mg is at most its element's, and wherever it is lower, the vacancy costs less by as much.", "Only the neutral defect was calculated, though in a crystal with a gap a charged one may cost less.", "An element's sites are numbered in the order in which the structure lists them.", "The remaining notes are on the crystal's structure and ground state.", "The gap in r²SCAN is typically 20 to 30% too narrow, by our tests."], "structure": {"cell": {"a": 5.957, "b": 10.436, "c": 8.1}, "sites": [["Mg", "4c", 0.25, 0.25, 0.25], ["Mg", "4e", 0, 0.25, 0.6348], ["B", "8h", 0, 0.0825, 0.1761], ["B", "8h", 0, 0.1411, 0.3843], ["B", "8h", 0, 0.1662, 0.9755], ["B", "16j", 0.1557, 0.0637, 0.8368], ["B", "16j", 0.2468, 0.078, 0.0447]], "relaxed_in": "r²SCAN", "starting_structure": "a measured one from the Crystallography Open Database"}, "values": {"formation_energy_with_its_atom_put_in_its_element_eV": 2.34, "element_as": "hcp Mg (space group P6_3/mmc)", "change_of_net_moment_muB": 0.0}, "ground_state": {"method": "r²SCAN", "program": "dft", "energy_above_hull_meV_per_atom": 0, "magnetic_order": "none"}, "notes_on_the_results": {"notes": ["Of the sites that DFT relaxed, the cheapest is Mg2. With no atom moved, it would take 3.15 eV in a run without spin, and perhaps less with spin.", "Relaxing moves the nearest atoms: 10 B by 0.01 to 0.25 Å outwards.", "The crystal's gap in r²SCAN is 1.69 eV, and the vacancy leaves 2.0 empty states in it, about 0.6 eV above the valence band.", "A learned potential (PET-OMat) gave DFT its first guesses, and found no other low minimum by pushing the atoms around this vacancy. DFT also started from the undistorted crystal, and that gave the form that counts. Also relaxed: Mg2 from its first guess, 0.36 eV higher (its largest move is Mg's 0.47 Å); Mg1, 0.37 eV higher (its largest move is B's 0.12 Å)."]}, "run_times": {"this_property": ["The learned potential PET-OMat, relaxations of a supercell with a vacancy (127 atoms, 2 defect positions): 1.9 min on 16 vCPUs (Intel Xeon).", "r²SCAN relaxation in a fixed cell, 5 runs (8 k-points): from 1.9 min (128 atoms, 4 steps) to 7.0 min (127 atoms, 16 steps) on 16 vCPUs, summing to 22 min.", "r²SCAN single point, 10 runs: from 4 s (32 atoms, 64 k-points) to 2.6 min (127 atoms, 8 k-points, spin-polarised) on 16 vCPUs, summing to 9.3 min.", "r²SCAN single point (32 atoms, 32 k-points): 11 s on 4 vCPUs (AMD EPYC).", "Together these used 8.9 vCPU-hours.", "Its runs, timed or not, include those on the perfect crystal, but not any shared ones behind its element's energy."]}}